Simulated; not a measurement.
{"formula": "HfVGa", "space_group": "Imma", "property": "electric field gradients and quadrupole couplings", "method": {"name": "r²SCAN", "program": "dft", "known_error": "In our tests on 74 crystals, none a known magnet or with a U, 83 quadrupole couplings lay typically 10% from the measured ones, but small ones can be far off, and in four salts with nearly degenerate d orbitals Fe's Mössbauer splittings were mostly 1.6 to 3 times too large."}, "notes": ["The gradients are for atoms at rest. Vzz is the tensor's principal value of largest size. A coupling is the size of eQVzz/h, for the isotope's tabulated quadrupole moment Q (Stone, IAEA, INDC(NDS)-0833, 2021).", "Spin–orbit coupling is left out, which can move the gradients at and beside Hf. In our tests it moved some heavy elements' by next to nothing, and Bi's in Bi₂Se₃ by over half.", "The remaining notes are on the crystal's structure and ground state.", "r²SCAN can give a metal moments that are too large, or that the real one lacks, and can choose the wrong order.", "r²SCAN's large moments on V made several metals' volumes over 5% too large in our tests."], "caution": "Some of these results are doubtful; see the notes after them.", "structure": {"cell": {"a": 5.162, "b": 5.258, "c": 7.463}, "sites": [["Hf", "4e", 0, 0.25, 0.6144], ["V", "4c", 0.25, 0.25, 0.25], ["Ga", "4a", 0, 0, 0]], "relaxed_in": "r²SCAN", "starting_structure": "a calculated one from the Alexandria database"}, "values": {"sites": {"Hf": {"Vzz_1e21_V_per_m2": -10.2, "asymmetry": 0.25, "isotope": "177Hf", "quadrupole_coupling_size_MHz": 827, "highest_NQR_line_MHz": 176}, "V": {"Vzz_1e21_V_per_m2": -2.33, "asymmetry": 0.32, "isotope": "51V", "quadrupole_coupling_size_MHz": 2.93, "highest_NQR_line_MHz": 0.622}, "Ga": {"Vzz_1e21_V_per_m2": 9.58, "asymmetry": 0.39, "Vzz_axis": "at 83° to its shortest bond (to V)", "isotope": "69Ga", "quadrupole_coupling_size_MHz": 39.6, "highest_NQR_line_MHz": 20.3}}}, "ground_state": {"method": "r²SCAN", "program": "dft", "energy_above_hull_meV_per_atom": 39, "magnetic_order": "ferrimagnetic"}, "notes_on_the_results": {"notes": ["By Löwdin's projections, Ga's p orbital along the axis of Vzz holds 0.75 electrons, and the two across it 0.98 each on average. These counts move charge from anions to cations, so they compare only between sites with like neighbours, and to about 0.03 electron. In our tests such counts followed large changes of a gradient, but not always those of about 10%.", "At Hf and V, a coarser mesh of k-points may change the gradient by up to a quarter, or by 0.04 × 10²¹ V/m² where it is small.", "The gradients are those of the magnetic state, whose order, uneven filling of the orbitals or slight distortion can give a site a gradient or an asymmetry that the structure's symmetry forbids. Where it makes a site's atoms differ, the largest is given. Vzz runs from −2.33 to −1.86 at V. An NQR line leaves out the hyperfine field of that order, which would split it.", "The remaining notes are on the crystal's structure and ground state.", "Another structure of this formula, one built by analogy with a form of HfVSi, in space group P4/nmm, lies 24 meV per atom below the crystal.", "In its magnetic order, a distortion shifts atoms by up to 0.02 Å, which is averaged out in the structure that is given."]}, "run_times": {"this_property": ["r²SCAN single point with electric field gradients, 2 runs (12 atoms, spin-polarised): 70 s (972 k-points) and 77 s (420 k-points) on 16 vCPUs.", "r²SCAN single point (12 atoms, 500 k-points, spin-polarised): 1.8 min on 16 vCPUs (Intel Xeon).", "Together these used 67 vCPU-minutes."]}}